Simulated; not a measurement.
{"material": "amorphous Zr₃₆Hf₃₅La₂₉ oxide", "nominal_atomic_percent": {"Hf": 12.26, "La": 10.16, "O": 64.97, "Zr": 12.61}, "how_its_cells_were_made": "The learned potential PET-MAD-S 1.6 cooled 6 melts of about 98 atoms (starting temperature 4100 to 4500 K) at 91 to 99 K/ps, with its pressure corrected to DFT's, to 45% of their starting temperature, and then to 300 K in a few ps. VASP, in r²SCAN+rVV10 without spin, then relaxed each glass's atoms and volume at 0 K. Springs kept the hot anions from pairing. So fast a quench leaves more disorder than a real glass has, and the composition may really crystallise or unmix.", "cell": "Number 5 of 6. One cell's values scatter about the glass's.", "atoms_in_the_cell": {"Hf": 12, "La": 10, "O": 63, "Zr": 12}, "structure": {"method": "A learned potential's quench, last relaxed in r²SCAN+rVV10 by our DFT code.", "cubic_cell_side_angstrom": 11.006, "positions_angstrom": {"Hf": [[6.02, 6.61, 6.54], [8.61, 0.96, 2.82], [2.58, 1.75, 3.49], [10.04, 0.24, 8.61], [8.7, 7.87, 7.82], [1.03, 4.44, 2.25], [1.44, 4.54, 5.66], [10.88, 1.64, 5.25], [5.65, 0.99, 4.0], [3.45, 7.13, 1.29], [7.75, 1.68, 6.43], [0.73, 7.29, 7.2]], "La": [[5.49, 3.64, 1.34], [8.16, 4.69, 4.38], [5.63, 10.29, 7.63], [3.02, 9.44, 4.85], [10.7, 7.26, 4.03], [3.53, 5.07, 8.73], [8.56, 9.01, 0.3], [0.49, 7.11, 10.56], [10.29, 4.19, 8.2], [7.02, 8.96, 4.17]], "O": [[5.29, 10.42, 5.31], [3.28, 10.28, 7.23], [1.82, 5.48, 3.85], [0.79, 9.2, 3.49], [9.26, 2.33, 4.31], [8.73, 4.47, 9.93], [7.45, 4.63, 2.11], [1.08, 3.08, 4.1], [0.72, 2.77, 6.64], [10.14, 8.16, 6.35], [1.52, 8.34, 8.71], [10.24, 6.62, 8.57], [10.19, 4.97, 2.78], [5.79, 5.22, 4.97], [7.92, 0.79, 8.5], [5.3, 8.11, 0.87], [9.44, 0.28, 10.67], [5.86, 1.64, 7.12], [1.93, 7.42, 5.65], [7.73, 6.05, 7.57], [3.39, 6.83, 10.3], [5.54, 4.62, 7.49], [5.92, 5.6, 10.08], [5.47, 10.29, 2.77], [4.97, 7.66, 5.1], [7.12, 8.46, 6.59], [8.85, 2.33, 1.02], [8.47, 10.01, 2.46], [9.62, 9.31, 8.93], [7.21, 8.24, 9.35], [6.79, 1.59, 2.34], [7.61, 0.35, 4.64], [10.99, 3.99, 0.46], [10.93, 8.97, 0.67], [9.33, 6.72, 0.58], [6.62, 10.63, 0.04], [4.46, 1.18, 0.66], [6.47, 2.85, 10.15], [4.77, 7.2, 7.93], [3.27, 7.85, 3.12], [0.98, 0.08, 8.1], [2.83, 10.98, 2.7], [1.61, 6.14, 1.34], [3.44, 4.88, 5.74], [8.28, 3.44, 7.16], [1.84, 2.58, 1.64], [1.36, 0.47, 10.94], [1.52, 0.57, 5.1], [2.72, 9.22, 0.61], [4.45, 9.56, 9.66], [10.75, 0.78, 2.29], [9.68, 0.78, 6.61], [10.62, 2.13, 9.38], [8.36, 6.98, 4.2], [3.22, 0.99, 9.08], [4.32, 5.58, 2.28], [3.51, 3.79, 10.67], [4.36, 2.55, 3.13], [6.56, 2.69, 4.96], [3.78, 1.61, 5.28], [1.44, 5.36, 7.69], [10.68, 5.44, 5.77], [3.31, 3.01, 7.43]], "Zr": [[2.94, 1.95, 10.82], [9.05, 4.81, 0.95], [7.02, 4.4, 8.92], [4.89, 3.34, 6.03], [2.44, 10.03, 9.35], [10.76, 1.87, 0.4], [3.9, 6.18, 4.18], [1.06, 10.13, 1.81], [5.39, 7.59, 9.86], [7.58, 1.24, 10.53], [2.51, 1.21, 7.1], [4.75, 10.18, 0.97]]}}, "density": {"method": "The volume that VASP's r²SCAN+rVV10 gave after the learned potential's quench.", "known_error": "It was 4% from the measured density (root mean square) in 45 oxide glasses and dense films.", "g_per_cm3": 7.02}, "thermal_conductivity": {"method": "Calculated by the harmonic theory of Allen and Feldman, in r²SCAN+rVV10 without spin, by our plane-wave PAW DFT code. That relaxed the cell's atoms again at its volume, to 0.003 eV/Å, and found its force constants by perturbation theory, at 500 eV and Γ. They were interpolated to 4×4×4 wavevectors, with the long-ranged forces of the Born charges. A mode's diffusivity sums its couplings to the others by the heat flux, and we gave that sum's delta function a Gaussian's standard deviation of 1.1 meV, which is four spacings of the lower half of the modes. The modes have Bose–Einstein statistics, and the structure is frozen at every temperature. Anharmonicity, the long free paths of sound waves, any electrons' heat and a film's interfaces are left out.", "known_error": "It usually reads low, and it failed its check on films. For about 55 bulk oxide glasses at room temperature, it gave a median 0.8 of the measured value, and 0.65 to 1.1 for eight in ten. About a quarter of those were measured as diffusivities, which we multiplied by our own heat capacities. For 19 oxide and nitride films the median was 0.8 too, but that range was 0.5 to 1.6, and it predicted the changes between one laboratory's films no better than assuming none. In–Zn and In–Ga–Zn oxides read 0.45 to 0.75, and no oxide of Hf or Zr could be checked. Other temperatures are nearly unchecked, and the cold values can be much lower still, as Si₃N₄'s was at 100 K.", "at_300_k_w_per_m_k": 0.823, "along_x_y_and_z_at_300_k_w_per_m_k": [0.847, 0.828, 0.793], "by_temperature_w_per_m_k": {"100 K": 0.425, "150 K": 0.58, "200 K": 0.691, "250 K": 0.769, "300 K": 0.823, "400 K": 0.889, "500 K": 0.925, "600 K": 0.946}}, "dielectric_response": {"method": "Perturbation theory in r²SCAN+rVV10 by our DFT code, on a shifted 2×2×2 mesh, with the ions' part from the harmonic modes at Γ. One soft mode can dominate that part in a cell.", "known_error": "These weren't themselves checked against measurements. In 356 oxide cells both constants were a median 2% above those of a method in VASP, whose static constant erred by about 25% against measured oxides. That one was 1.6 to 1.8 times too high for five of nine films with much La or Zr, and only 0.4 to 0.6 of the four highest measured constants, those of Nb₂O₅, SrTa₂O₆, LaLuO₃ and a bismuth borate.", "electronic_dielectric_constant": 4.38, "static_dielectric_constant": 22.3, "mean_born_charges_e": {"Hf": 4.78, "La": 4.32, "O": -2.55, "Zr": 5.01}}, "run_times": ["r²SCAN+rVV10 relaxation, perturbation theory with a field and Allen–Feldman sums in our DFT code (97 atoms): 661 s on 16 vCPUs (AMD EPYC)."]}